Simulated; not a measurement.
{"formula": "Zr2Ni2Pd", "space_group": "P4/mbm", "property": "plasma frequency and Fermi velocity", "method": {"name": "r²SCAN", "program": "The DFT code and BoltzTraP2 26.3.1", "known_error": "In our tests on 28 metals, its plasma frequencies missed the measured ones by 13% in the median and were mostly too high, most of all in the magnets Fe and FeSn, at 1.7 and 2.6 times the measured."}, "notes": ["BoltzTraP2 interpolated the bands from 336 irreducible k-points. The sums over the Fermi surface are at 300 K, without spin–orbit coupling. The plasma frequency is Drude's, unscreened. All electrons are taken to have one mean free path λ, which isn't calculated. Correlations that make electrons heavier are left out."], "structure": {"cell": {"a": 6.968, "c": 3.273}, "sites": [["Zr", "4g", 0.1743, 0.6743, 0], ["Ni", "4h", 0.3748, 0.8748, 0.5], ["Pd", "2b", 0, 0, 0.5]], "relaxed_in": "r²SCAN", "starting_structure": "a calculated one from the Open Quantum Materials Database"}, "values": {"plasma_frequency_eV": 3.56, "rms_fermi_velocity_1e5_m_per_s": 3.5, "resistivity_times_mean_free_path_1e-16_ohm_m2": 14.7, "lowest_plasma_frequency_eV": 3.04, "highest_plasma_frequency_eV": 4.42, "resistivity_times_mean_free_path_along_best_axis_1e-16_ohm_m2": 9.96, "resistivity_times_mean_free_path_along_worst_axis_1e-16_ohm_m2": 19.2}, "ground_state": {"method": "r²SCAN", "program": "dft", "energy_above_hull_meV_per_atom": 0, "magnetic_order": "none"}, "notes_on_the_results": {"notes": ["The plasma frequency is 3.04 eV in the ab plane and 4.42 along c, with a root mean square of 3.56. On their own k-mesh, these sums have 0.63 states per eV and atom at the Fermi level.", "The resistivity times λ is 19.2 × 10⁻¹⁶ Ω m² in the ab plane and 9.96 along c, with a harmonic mean of 14.7."]}, "run_times": {"this_property": ["r²SCAN single point with band energies (10 atoms, 256 k-points, bands at 60 k-points): 24 s on 4 vCPUs (AMD EPYC).", "r²SCAN single point with band energies, 4 runs (10 atoms, 256 k-points): from 11 s (bands at 140 k-points) to 21 s (bands at 320 k-points) on 16 vCPUs (AMD EPYC), summing to 64 s.", "BoltzTraP2, band interpolation and Boltzmann transport, 3 runs (10 atoms, 9 bands): from 3 s (60 irreducible k-points) to 4 s (336 irreducible k-points) on 4 vCPUs (Intel Xeon), summing to 10 s.", "Together these used 19 vCPU-minutes."]}}